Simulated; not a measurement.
{"formula": "VSe3", "space_group": "P2_1/m", "property": "relaxed structure and formation energy", "method": {"name": "r²SCAN+rVV10", "program": "dft", "known_error": "On crystals of molecules or chains in our tests, it missed measured formation enthalpies by 0.07 eV per atom and volumes by 3% on average. Its competing phases and elements may have used any of our builds. Put on one zero, their energies agreed within 0.13 meV per atom in nine of ten, but about one magnetic run in fifty ended in another state."}, "notes": ["The hull is built from a list of measured and predicted phases of these elements, in the same method. Most of those were relaxed by a learned potential and then loosely by DFT, which in a few left the potential's cell as it was.", "In our tests the cohesive energies of 22 transition metals missed by 0.4 eV per atom on average, and a compound carries its elements' errors in proportion.", "A label such as V1 counts that element's sites, in the structure's order.", "The formation energy is relative to bcc V and trigonal Se.", "A non-collinear magnetic order, of which none was calculated, may be lower.", "Without a U, r²SCAN+rVV10 can turn an insulating sulfide or selenide with moments into a metal, as r²SCAN did GaV₄S₈ in our tests, though most such metals had no gap in HSE06 either.", "r²SCAN+rVV10 can give a metal moments that are too large, or that the real one lacks, and can choose the wrong order."], "caution": "Some of these results are doubtful; see the notes after them.", "structure": {"cell": {"a": 10.049, "b": 3.452, "c": 10.523, "beta": 107.21}, "sites": [["V", "2e", 0.0192, 0.25, 0.3222], ["V", "2e", 0.3596, 0.25, 0.7689], ["Se", "2e", 0.1209, 0.25, 0.5908], ["Se", "2e", 0.4434, 0.25, 0.1359], ["Se", "2e", 0.5494, 0.25, 0.3656], ["Se", "2e", 0.7718, 0.25, 0.1417], ["Se", "2e", 0.7829, 0.25, 0.6432], ["Se", "2e", 0.9445, 0.25, 0.8483]], "relaxed_in": "r²SCAN+rVV10", "before_relaxation": {"source": "a guess, made by putting other elements into another crystal's structure, and relaxing or resizing it with learned potentials", "space_group": "P2_1/m", "cell": {"a": 10.07, "b": 3.474, "c": 10.886, "beta": 107.93}, "sites": [["V", "2e", 0.0216, 0.25, 0.3286], ["V", "2e", 0.3616, 0.25, 0.772], ["Se", "2e", 0.1211, 0.25, 0.5953], ["Se", "2e", 0.4359, 0.25, 0.1305], ["Se", "2e", 0.5453, 0.25, 0.3535], ["Se", "2e", 0.7723, 0.25, 0.1447], ["Se", "2e", 0.781, 0.25, 0.6278], ["Se", "2e", 0.9317, 0.25, 0.8334]]}}, "values": {"formation_energy_eV_per_atom": -0.596, "energy_above_hull_meV_per_atom": 48, "cohesive_energy_eV_per_atom": 3.86, "band_gap_eV": 0.0, "states_at_fermi_level_per_eV_per_atom": 0.21, "unenhanced_sommerfeld_coefficient_mJ_per_K2_per_mol_of_atoms": 0.48, "density_g_per_cm3": 5.48, "volume_Å3_per_atom": 21.79, "magnetic_order": "antiferromagnetic", "kind_of_order_is_decided_in_this_method": true, "net_moment_μB_per_formula_unit": 0.0, "dimensions_of_bonding": 1, "is_polar": false, "nearest_neighbours_Å": {"Se–Se": 2.29, "V–Se": 2.52}, "neighbours": {"V1": "8 Se at 2.56 to 2.71 Å", "V2": "7 Se (2 at 2.52, 3 at 2.57 and 2 at 2.59 Å)", "Se1": "4 V (2 at 2.56, 1 at 2.57 and 1 at 2.71 Å)", "Se2, Se3, Se5 and Se6": "1 Se at 2.29 to 2.34 Å and 2 V at 2.57 to 2.59 Å", "Se4": "3 V (2 at 2.52 and 1 at 2.64 Å)"}, "shortest_distances_of_other_pairs_Å": {"V–V": 3.45}, "lowest_mixture_of_other_formulas": [{"formula": "V2Se9", "space_group": "C2/c", "share_of_atoms": 0.664, "formation_energy_eV_per_atom": -0.471, "structure_is_from": "the Materials Project"}, {"formula": "V5Se8", "space_group": "C2/m", "share_of_atoms": 0.336, "formation_energy_eV_per_atom": -0.987, "structure_is_from": "the Materials Project"}], "energy_above_that_mixture_meV_per_atom": 48}, "notes_on_the_results": {"notes": ["DFT reaches this structure both by itself and after a learned potential has taken the relaxation's first steps. No distortion of lower symmetry was looked for, except any that an order of spins or orbitals brings, so the crystal may be unstable against one.", "The states at the Fermi level are averaged over about 0.1 eV. Its bands overlap so little that this average may be what gives it most of them, so they and the Sommerfeld coefficient are only rough.", "Through its 8 Se, V1 shares faces with 2 V, edges with 4 V, and a corner with 1 V. Through its 7 Se, V2 shares faces with 2 V, edges with 2 V, and a corner with 1 V.", "The strongest bonds, judged by their lengths, form chains, and the shortest contact between those is Se–Se at 3.51 Å.", "Another structure of this formula, one built by analogy with a form of TaSe₃, in space group P2_1/m too but with its atoms arranged differently, lies 21 meV per atom above the crystal.", "In its magnetic order, a distortion shifts atoms by up to 0.01 Å, which is averaged out in the structure that is given.", "Any gap is under 0.05 eV, as the valence and conduction bands touch or nearly do."]}, "run_times": {"relaxation_and_ground_state": ["The learned potential PET-OMat, first guess at the structure, which DFT may not use (16 atoms): 15 s on 4 vCPUs (AMD EPYC).", "r²SCAN+rVV10 single point, 59 runs: from 5 s (16 atoms, 36 k-points, spin-polarised) to 2.7 min (64 atoms, 32 k-points, spin-polarised, light settings) on 16 vCPUs (AMD EPYC), summing to 22 min.", "r²SCAN+rVV10 relaxation, 16 runs: from 23 s (16 atoms, 48 k-points, spin-polarised, 6 steps) to 36 min (64 atoms, 32 k-points, spin-polarised, 22 steps) on 16 vCPUs (AMD EPYC), summing to 60 min.", "r²SCAN+rVV10 single point with band energies, 3 runs (32 atoms, 135 k-points, spin-polarised): from 1.7 min (bands at 15 k-points) to 3.4 min (bands at 216 k-points) on 16 vCPUs (AMD EPYC), summing to 7.0 min.", "Together these used 24 vCPU-hours."]}}